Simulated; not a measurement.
{"formula": "V2MoAu", "space_group": "P4/nmm", "property": "Mössbauer parameters", "of": {"nucleus": "197Au"}, "method": {"name": "r²SCAN", "program": "dft", "known_error": "Those of linear gold(I) were 11 to 38% too small, and those of square-planar gold(III) up to 1.9 mm/s off, most of all where the measured one is near zero. These runs use the DFT code's usual PAW data, as the ground state did."}, "notes": ["The hyperfine field rests on the calculated magnetic order, leaves out its orbital and dipolar parts, which can be as large, and isn't given as a value. It has hardly been tested at this nucleus, and may be several times off.", "Spin–orbit coupling is left out, which can move the gradients at and beside Au. In our tests it moved some heavy elements' by next to nothing, and Bi's in Bi₂Se₃ by over half.", "The gradients are those of the magnetic state, whose order, uneven filling of the orbitals or slight distortion can give a site a gradient or an asymmetry that the structure's symmetry forbids.", "The line was fitted to shifts from −1.47 to +2.45 mm/s, so one outside that range may be further off.", "The remaining notes are on the crystal's structure and ground state.", "r²SCAN can give a metal moments that are too large, or that the real one lacks, and can choose the wrong order."], "values": {"sites": {"Au": {"isomer_shift_mm_per_s": null, "quadrupole_splitting_mm_per_s": -1.19, "Vzz_1e21_V_per_m2": -11.2, "asymmetry": 0, "Vzz_axis": "along c (towards a neighbouring Mo)", "contact_hyperfine_field_T": null}}}, "structure": {"origin_choice": 2, "cell": {"a": 3.096, "c": 12.459}, "sites": [["V", "2c", 0.25, 0.25, 0.0625], ["V", "2c", 0.25, 0.25, 0.2954], ["Mo", "2c", 0.25, 0.25, 0.8191], ["Au", "2c", 0.25, 0.25, 0.5765]], "relaxed_in": "r²SCAN", "starting_structure": "a calculated one from the Alexandria database"}, "ground_state": {"method": "r²SCAN", "program": "dft", "energy_above_hull_meV_per_atom": 44, "magnetic_order": "antiferromagnetic"}, "notes_on_the_results": {"notes": ["The parameters are for atoms at rest. Velocities are for the γ ray of 77.3 keV. The splitting has the sign of eQVzz, for the ground level's tabulated quadrupole moment Q of +547 mb (Stone, IAEA, INDC(NDS)-0833, 2021).", "At Au the isomer shift comes out as +3.31 mm/s.", "At Au the calculation gives a contact hyperfine field of size 35.7 T.", "By Löwdin's projections in the DFT code, Au's d orbitals hold 9.63 electrons, and dxy + dx²−y² − (dxz + dyz)/2 − dz² is +0.03, with z along the axis of Vzz. These counts move charge from anions to cations, so they compare only between sites with like neighbours, and to about 0.03 electron. A positive imbalance makes Vzz more positive, but uneven p orbitals, which aren't counted, often outweigh it.", "The isomer shift is against a source in Pt, from the density at the nucleus by a straight line that is fitted to the measured shifts of 12 sites. It misses those by nearly a fifth of their range, so the shift isn't given as a value."]}, "run_times": {"this_property": ["r²SCAN single point with electric field gradients (8 atoms, 3,380 k-points, spin-polarised): 2.5 min on 16 vCPUs (Intel Xeon).", "r²SCAN single point with electric field gradients on a coarser k-mesh as a check (8 atoms, 1,536 k-points, spin-polarised): 8.6 min on 4 vCPUs (Intel Xeon).", "r²SCAN single point (8 atoms, 726 k-points, spin-polarised): 3.5 min on 4 vCPUs (AMD EPYC).", "Together these used 89 vCPU-minutes."]}}